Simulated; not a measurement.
{"material": "GaSe on Bi₂Te₂S", "family": "stacked monolayers of unlike semiconductors", "design": {"first": "Bi2Te2S", "second": "GaSe"}, "what": "The band offsets of one monolayer on another. The barrier for an electron is the second sheet's conduction edge less the first's, and for a hole the first's valence edge less the second's. Where a sheet's two faces are of different elements, the one named last faces the other sheet. A polar sheet's free structure may be given either way up. No sheet's stability was tested. Structures are Cartesian, in Å.", "method": "The programs are VASP 6.6.1 (our patched build r9) and our DFT code, both without spin polarisation. Each free sheet is relaxed in r²SCAN+rVV10 in VASP, within its structure type, after a rough relaxation in PBEsol. Its band edges against the vacuum are from HSE06 in VASP, plus a shift by spin–orbit coupling. Its r²SCAN edges, which are given for comparison, are also VASP's, without the coupling. For Bi₂Te₂S, the spin–orbit shift is the difference between HSE06's bands with and without the coupling, in our DFT code. That sheet's bands are then interpolated onto a finer k-mesh, with the help of r²SCAN's bands with the coupling, also from our DFT code. For GaSe, the spin–orbit shift is from r²SCAN in VASP. A slightly strained common cell gives the spacing, the binding and the dipole that joining makes, which is added to the offsets. The stack is relaxed in r²SCAN+rVV10 in VASP, with no dipole correction. Its binding and dipole are from single points in r²SCAN+rVV10 in our DFT code, with a dipole correction and without spin–orbit coupling. The common cell stands for a twisted or incommensurate stack, on which the spacing and binding depend. The sheets' mixing of states and screening of each other are left out, as are excitons, and an alloy is one ordered cell. The check against measurements used only VASP, with spin–orbit shifts from r²SCAN, so the steps in our DFT code are untested against measurement.", "check_against_measurements": {"summary": "No barrier for electrons was scored against a measurement in this family. Five between dichalcogenides of Mo, W or Pt were missed by 0.07 eV on average (Baranowski 2017, Li 2021, Catanzaro 2023, Zhao 2024, Zhang 2025). The one that was found for another sheet, from MoS₂ into BN, is converted from two measurements for holes that disagree (Xing 2020, Huberich 2026), and the calculation is 1.3 eV under their mean. The barrier for holes failed its check, mostly through doubtful measurements that it missed by up to 2.8 eV, as from WSe₂ into SnS₂ (Zribi 2019). It was 0.4 to 0.5 eV too small into BN from three dichalcogenides (Ulstrup 2019, Sushko 2020, Magorrian 2022), and 0.4 too large from MoSe₂ into PbI₂ (Xiao 2020). From WS₂ into GaS it is 0.97 eV, against 0.58 for stoichiometric GaS and 0.92 for a sulphur-poor film (Lu 2021). The least change below is a guess from those misses. No binding energy was checked.", "properties": {"barrier for electrons": {"bar": "unchecked", "least_change_taken_as_resolved": "0.6 eV"}}, "failed": {"barrier for holes": "an error in a change of 1.12 eV, against a bar of 0.35 and 1.07 for predicting no change, mostly through three doubtful measurements among nine"}}, "first": {"name": "Bi2Te2S", "formula": "Bi2Te2S", "structure_type": "five planes, like Bi₂Te₃", "edges_against_the_facing_vacuum_eV": {"r2SCAN": {"valence": -5.664, "conduction": -4.424}, "HSE06": {"valence": -5.842, "conduction": -4.404}, "HSE06_with_spin_orbit_shift": {"valence": -5.607, "conduction": -5.032}}, "edges_in_this_cell's_zone": ["0.12 Å⁻¹ from Γ", "Γ"], "gap_eV": 0.576, "least_direct_gap_eV": 0.724, "vacuum_rise_from_far_to_facing_side_eV": 0.0, "before_relaxing": {"symbols": ["Te", "Bi", "S", "Bi", "Te"], "cell": [[4.5, 0.0, 0.0], [-2.25, 3.897114, 0.0], [0.0, 0.0, 18.231097]], "positions": [[0.0, 0.0, 7.0], [0.0, 2.598076, 8.5], [2.25, 1.299038, 9.115549], [0.0, 0.0, 9.731097], [0.0, 2.598076, 11.231097]]}, "relaxed": {"symbols": ["Te", "Bi", "S", "Bi", "Te"], "cell": [[4.242655, 0.0, 0.0], [-2.121328, 3.674247, 0.0], [0.0, 0.0, 21.050007]], "positions": [[0.0, 0.0, 7.0], [0.0, 2.449498, 8.779352], [2.121328, 1.224749, 10.525004], [-0.0, 0.0, 12.270655], [0.0, 2.449498, 14.050007]]}}, "second": {"name": "GaSe", "formula": "GaSe", "structure_type": "like GaSe, with pairs of bonded cations", "edges_against_the_facing_vacuum_eV": {"r2SCAN": {"valence": -6.069, "conduction": -3.491}, "HSE06": {"valence": -6.356, "conduction": -3.353}, "HSE06_with_spin_orbit_shift": {"valence": -6.333, "conduction": -3.35}}, "edges_in_this_cell's_zone": ["0.28 Å⁻¹ from Γ", "Γ"], "gap_eV": 2.983, "least_direct_gap_eV": 3.05, "vacuum_rise_from_far_to_facing_side_eV": 0.0, "before_relaxing": {"symbols": ["Se", "Ga", "Ga", "Se"], "cell": [[3.7268, 0.0, 0.0], [-1.8634, 3.227503, 0.0], [0.0, 0.0, 18.655148]], "positions": [[0.0, 2.151669, 7.0], [0.0, 0.0, 8.107574], [0.0, 0.0, 10.547574], [0.0, 2.151669, 11.655148]]}, "relaxed": {"symbols": ["Se", "Ga", "Ga", "Se"], "cell": [[3.751026, 0.0, 0.0], [-1.875513, 3.248484, 0.0], [0.0, 0.0, 18.760122]], "positions": [[-0.0, 2.165656, 7.0], [-0.0, 0.0, 8.164081], [-0.0, 0.0, 10.596041], [-0.0, 2.165656, 11.760122]]}}, "alignment": "type I, with both carriers lowest in Bi₂Te₂S", "barriers_from_first_into_second_eV": {"electron": 1.641, "hole": 0.766}, "stack": {"principal_strains": [[0.0105, 0.0105], [-0.0102, -0.0102]], "spacing_A": 3.656, "rigid_binding_meV_per_A2": 12.6, "rise_of_second_sheet_by_the_dipole_eV": -0.04, "before_relaxing": {"symbols": ["Te", "Bi", "S", "Bi", "Te", "Te", "Bi", "S", "Bi", "Te", "Te", "Bi", "S", "Bi", "Te", "Se", "Ga", "Ga", "Se", "Se", "Ga", "Ga", "Se", "Se", "Ga", "Ga", "Se", "Se", "Ga", "Ga", "Se"], "cell": [[7.42567, 0.0, 0.0], [-3.712835, 6.430819, 0.0], [0.0, 0.0, 29.239129]], "positions": [[0.0, 4.287213, 7.0], [2.475224, 4.287212, 8.779352], [1.237612, 2.143606, 10.525004], [0.0, 4.287213, 12.270655], [2.475224, 4.287212, 14.050007], [0.0, 0.0, 7.0], [2.475223, -0.0, 8.779352], [-2.475223, 4.287212, 10.525004], [0.0, 0.0, 12.270655], [2.475223, -0.0, 14.050007], [3.712835, 2.143606, 7.0], [-1.237612, 2.143606, 8.779352], [4.950447, -1e-06, 10.525004], [3.712835, 2.143606, 12.270655], [-1.237612, 2.143606, 14.050007], [0.31, 2.313606, 22.239129], [-1.546417, 3.385409, 21.075048], [-1.546417, 3.385409, 18.643088], [0.31, 2.313606, 17.479007], [4.022835, 2.313606, 22.239129], [2.166418, 3.385409, 21.075048], [2.166418, 3.385409, 18.643088], [4.022835, 2.313606, 17.479007], [-1.546417, 5.529016, 22.239129], [0.31, 0.17, 21.075048], [0.31, 0.17, 18.643088], [-1.546417, 5.529016, 17.479007], [2.166418, 5.529016, 22.239129], [4.022835, 0.17, 21.075048], [4.022835, 0.17, 18.643088], [2.166418, 5.529016, 17.479007]]}, "relaxed": {"symbols": ["Te", "Bi", "S", "Bi", "Te", "Te", "Bi", "S", "Bi", "Te", "Te", "Bi", "S", "Bi", "Te", "Se", "Ga", "Ga", "Se", "Se", "Ga", "Ga", "Se", "Se", "Ga", "Ga", "Se", "Se", "Ga", "Ga", "Se"], "cell": [[7.42567, 0.0, 0.0], [-3.712835, 6.430819, 0.0], [0.0, 0.0, 29.451758]], "positions": [[0.000143, 4.286801, 7.001603], [2.475608, 4.287787, 8.763108], [1.23174, 2.147106, 10.499774], [0.000156, 4.285871, 12.233878], [2.480143, 4.274566, 14.00045], [0.000183, -0.000435, 7.001038], [2.474999, -0.001314, 8.763431], [4.957525, 4.291145, 10.497435], [-0.000997, 0.000209, 12.23558], [2.480444, 0.013891, 13.993371], [3.713233, 2.143257, 7.0], [6.188361, 2.143335, 8.762802], [1.237404, 6.4225, 10.498031], [3.713411, 2.143832, 12.232681], [6.178865, 2.141498, 14.004796], [0.310941, 2.314061, 22.45015], [-1.546642, 3.381437, 21.26648], [-1.546802, 3.377975, 18.836992], [0.317968, 2.316233, 17.651974], [4.021512, 2.313473, 22.451758], [2.167461, 3.385508, 21.265794], [2.170246, 3.388366, 18.835782], [4.019231, 2.313624, 17.642608], [-1.547599, 5.526346, 22.447173], [0.309631, 0.170596, 21.267172], [0.310105, 0.174585, 18.839274], [-1.549547, 5.520664, 17.668844], [2.165013, 5.528948, 22.448721], [4.021797, 0.170971, 21.267409], [4.021938, 0.17566, 18.839023], [2.163223, 5.538539, 17.659669]]}}, "run_times": ["HSE06 bands of a free sheet in our DFT code, on 12×12 k-points (5 atoms): 15 s on 16 vCPUs (AMD EPYC).", "HSE06 bands of a free sheet with spin–orbit coupling in our DFT code, on 12×12 k-points (5 atoms): 1,096 s on 16 vCPUs (Intel Xeon).", "r²SCAN bands of a free sheet with spin–orbit coupling in our DFT code, on 24×24 k-points (5 atoms): 25 s on 16 vCPUs (Intel Xeon).", "single point in r²SCAN+rVV10, in our DFT code, 3 runs (15 to 31 atoms): 11 to 34 s each on 8 vCPUs (AMD EPYC, Intel Xeon)."]}